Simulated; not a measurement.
{"fragment": "CH2OH", "formula": "CH3O", "covered_by": "Br*, 7 in the cell, or 6.3 a nm²", "face": "Mo(321)", "about": "Part of a network of reactions for the thermal atomic layer deposition of Mo on itself. The slab was cut from the crystal at rev-vdW-DF2's lattice (a = 3.149 Å), and is 8.2 Å thick, with its lowest 45% of atoms held. It has narrow (110) terraces, between close-packed steps. In rev-vdW-DF2's tests of this slab with Cl, CO and an adatom, a finer k-mesh than the energies' moved an energy of adsorption by up to 0.02 eV (0.9%), a wider cell (where the site was the same) by 0.010 eV (0.5%), and more held layers by 0.007 eV (0.4%), where the percentages are of those energies' mean size.", "method": "Plane-wave PAW DFT in our DFT code. rev-vdW-DF2 made the structures and vibrations, from starts that learned potentials proposed, and r²SCAN+rVV10, optB88-vdW and RPBE are single points on those structures. optB88-vdW is close kin to rev-vdW-DF2, so their agreement shows little. RPBE has no dispersion, so it binds large fragments too weakly, to the slab and to each other. A star marks what is adsorbed. Energies are electronic, with no zero-point energy unless they say so. PET-MAD ran with D3 dispersion. The slab is Mo66, with its lowest 30 atoms held, in a cell of 1.11 nm² by 25 Å, with a dipole correction. Its k-mesh is 2×2 shifted for structures and 3×3 for energies, which are extrapolated from a Gaussian smearing of 0.2 eV. Each energy had a search for lower electronic states. rev-vdW-DF2's also tested for a magnet, and the other methods have spin only where it found one. In a bond or a structure the slab's atoms are marked (s) and the layer's (l), and z is from the slab's highest atom under the layer alone. Atoms count as bonded within 1.22 times the sum of their covalent radii plus 0.1 Å, and hollows of different stacking aren't told apart. Wavenumbers are with the slab held still, so by the reduced mass the stretch of a bond to one of its atoms is too low, by up to about half where that atom is much the lighter. The layer is held still too, so the stretch of a heavy atom's bond to one of its light atoms can be several times too low. The layer's copies are spectators, and whatever the equation names is added to them. Every structure has that same count, which stay whole on the slab but are arranged anew, and its energy is taken against the layer alone, as its own search arranged it, which needn't be the lowest way. What is added can squeeze the spectators into the rest of a small cell, which can cost more than on a wide face at this coverage. Only a metal atom that is added, bare or in a complex, may bond to spectators, and not if one of its ligands is their like. Any other bond to one counts as another species, and so as another step. Whether such a layer would form, or last at a process's temperature, isn't tested here.", "the_layer_alone_in_rev-vdW-DF2": {"copies_by_their_bonds": {"Br to 3 Mo": 4, "Br to 2 Mo": 3}}, "known_errors": ["Against 9 binding energies of H, O and small molecules on Ru, Rh and Ir, derived from measurements, the mean absolute error was 0.33 eV (29% of the mean size) in rev-vdW-DF2, 0.49 (43%) in r²SCAN+rVV10, 0.33 (29%) in optB88-vdW and 0.29 (25%) in RPBE. In rev-vdW-DF2, all of them were too strong. RPBE's error is mostly that of NH₃ and two alkanes, which it binds too weakly or not at all. In rev-vdW-DF2, 7 differences between them of over 0.2 eV (0.61 on average) were 25% off, and 100% had the right sign. So rev-vdW-DF2 missed our pass mark (0.2 eV and 25%, with differences under 50% off and 85% right in sign). Trends between faces are barely tested. No measured case had a halogen, a precursor or a large ligand, or was on Mo or a compound.", "That check is of clean faces. Among spectators only two values were checked, water's binding among O on Ru and CO's barrier to burning among O on Rh (with 0.44 of a layer, against the measured 0.5), and the mean absolute error was 0.18 eV (20% of the mean size) in rev-vdW-DF2, 0.33 (37%) in r²SCAN+rVV10, 0.18 (21%) in optB88-vdW and 0.27 (30%) in RPBE. These are too few for a pass.", "A lower arrangement may exist. A fragment that is no step's reactant has seldom had such a start.", "Of 161 random states and tops on covered faces, a search twice as long from another seed found one lower by over 0.1 eV for 29 (18%), by 1.12 eV at most, and only a higher one for 25. It found one for 1 of the 2 that had none.", "In 14 random cases with no spin in the narrower cells, VASP's r²SCAN+rVV10 gave the saddles' heights over their two ends within 0.008 eV of this program's on average (1.0% of their mean size), and 0.04 eV at worst."], "search": "The learned potential PET-MAD relaxed 68 starts, and then 32 changes to the lowest. Some were set aside, as it bonded to a spectator (7 starts). Another learned potential relaxed the lowest again. DFT relaxed 5 of the proposed structures.", "reaction": "CH4(g) + H2O(g) → CH2OH* + 1.5 H2(g)", "its_energy_eV": {"covered": {"rev-vdW-DF2": 1.14, "r²SCAN+rVV10": 1.11, "optB88-vdW": 1.13, "RPBE": 2.16, "range": "1.05 eV, 76% of their mean size (0.03 eV without RPBE)", "signs": "agree"}, "clean": {"rev-vdW-DF2": 0.3, "r²SCAN+rVV10": 0.24, "optB88-vdW": 0.29, "RPBE": 0.98}}, "rise_from_the_clean_face_eV": {"rev-vdW-DF2": 0.84, "r²SCAN+rVV10": 0.87, "optB88-vdW": 0.84, "RPBE": 1.18, "range": "0.34 eV, 36% of their mean size (0.03 eV without RPBE)", "signs": "agree"}, "in_rev-vdW-DF2": {"bonded": "C to 2 Mo; O to 1 Mo", "bonded_on_the_clean_face": "C to 2 Mo; O to 1 Mo", "bonds_to_the_slab_Å": {"C1–Mo(s)": [2.34, 2.35], "O4–Mo(s)": [2.2]}, "own_bonds_Å": {"C1–H2": 1.11, "C1–H3": 1.09, "C1–O4": 1.46, "O4–H5": 0.99}, "bader_charge_e": -0.38, "bader_charges_e": {"C1": 0.02, "H2": 0.05, "H3": 0.05, "O4": -1.06, "H5": 0.57}, "work_function_eV": {"the_layer_alone": 4.72, "with_it": 4.64}, "wavenumbers_cm-1": "141 208 228 321 392 559 617 876 1088 1143 1279 1371 2898 3043 3386", "to_the_nearest_spectators_Å": ["H5–Br(l) 2.46", "H5–Br(l) 2.53", "C1–Br(l) 3.02"], "structure_Å": "C1 0.00 0.00 1.89; H2 1.08 -0.01 2.11; H3 -0.55 -0.53 2.67; O4 -0.47 1.38 1.89; H5 0.31 1.96 1.70; Mo(s) -1.30 0.57 0.03; Mo(s) 0.61 -1.25 -0.01; Br(l) -0.47 4.19 1.00; Br(l) 2.75 2.61 1.53; Br(l) 1.05 -2.82 2.10"}, "run_times": ["a search for a fragment's layers with the learned potential PET-MAD (80 atoms): 1,200 s on 16 vCPUs (AMD EPYC).", "anneals by molecular dynamics, and relaxations with a learned potential, and not DFT (73 atoms): 96 s on one shared H100.", "relaxations with a learned potential, and not DFT, 2 runs (73 to 78 atoms): 1 to 2 s each on one shared H100.", "rev-vdW-DF2 relaxation of a slab in our DFT code, 10 runs (73 to 78 atoms): 66 to 270 s each on 16 vCPUs (AMD EPYC, Intel Xeon).", "rev-vdW-DF2 single point on a slab in our DFT code, with a search for lower electronic states, 3 runs (73 to 78 atoms): 28 to 531 s each on 16 vCPUs (AMD EPYC, Intel Xeon).", "a search for a fragment's poses with the learned potential PET-MAD (71 atoms): 143 s on 16 vCPUs (AMD EPYC).", "a search for a fragment's poses among spectators with the learned potential PET-MAD (78 atoms): 338 s on 16 vCPUs (Intel Xeon).", "r²SCAN+rVV10 single point on a slab in our DFT code, with a search for lower electronic states, 2 runs (73 to 78 atoms): 178 to 329 s each on 16 vCPUs (AMD EPYC, Intel Xeon).", "optB88-vdW single point on a slab in our DFT code, with a search for lower electronic states, 2 runs (73 to 78 atoms): 58 to 100 s each on 16 vCPUs (AMD EPYC, Intel Xeon).", "RPBE single point on a slab in our DFT code, with a search for lower electronic states, 2 runs (73 to 78 atoms): 48 to 62 s each on 16 vCPUs (AMD EPYC, Intel Xeon).", "rev-vdW-DF2 force constants of an adsorbate by finite differences in our DFT code (78 atoms): 1,119 s on 16 vCPUs (Intel Xeon)."]}